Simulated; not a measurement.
{"formula": "Na2Ni2NpTe4", "space_group": "C2/m", "property": "orbital make-up of the electronic states", "method": {"name": "r²SCAN+rVV10, with Löwdin's projections of the states", "program": "our DFT code", "known_error": "In our tests on 61 crystals, our DFT code and VASP agreed within 0.05 eV on a centre and 1 point on a share nine times in ten, but another choice of orbitals often changes a share by 10 to 60% of itself, and typically moves a centre by 0.1 eV, or by 0.3 for an early metal's d and 0.7 for a metal's p."}, "notes": ["Our DFT code projects the states on free atoms' orbitals, made orthogonal by Löwdin's method, and our own script averages over energy, so counts and shares are approximate.", "A shell's centre is the mean energy of the middle 80% of its filled states, over all its element's atoms, and its marks are the means around their 10% and 90% points. Its count includes its share of the bonds, so a formally empty shell has one too.", "Energies are from the Fermi level, and states are counted down to −12 eV, or −17 for Np 6d, Te 5s and Te 5p. A shell may have gaps between its marks, so its centre is a mean and needn't be a level. Weight in a distant band can pull a mark far out, and the centre too.", "In reality the 5f states of Np are much changed by spin–orbit coupling and by correlation, which are left out, so their figures are only a rough guide.", "Densities of states are of both spins, and are converged to about 5%, except beside narrow peaks and in dips. Those at the Fermi level are averaged over about 0.1 eV, so beside a steep edge they take in its tail.", "The rest of the states lies in shells that aren't named, such as most elements' outer s, or in no orbital, as between the atoms. Most metals' empty p shells aren't projected on, so their neighbours' counts and shares take in part of that weight.", "The d shell of Np is wide enough to take in part of the neighbours' states, so its weight in the filled states and at the Fermi level can be too high.", "These states are calculated without spin–orbit coupling, which would split Te 5p.", "The remaining notes are on the crystal's structure and ground state.", "A partly filled 5f shell has several states in r²SCAN, and a calculation can end in one that is up to 0.1 eV per atom above the lowest, with another gap and another ranking of the magnetic orders. In our tests, r²SCAN's volumes for metals with moments on uranium, plutonium or americium ran from 6% too small to 15% too large.", "The ground state's moments on neptunium are the spins alone, without the orbital moments that spin–orbit coupling brings. The real moments on neptunium, and their order, may be quite different, and in many such metals they vanish.", "DFT can miss strong correlation in the 5f bands of neptunium, so the real states at the Fermi level may be quite different.", "r²SCAN+rVV10 can give a metal moments that are too large, or that the real one lacks, and can choose the wrong order."], "caution": "The crystal's structure or ground state is in some doubt; see the notes after the results.", "structure": {"cell": {"a": 15.481, "b": 4.117, "c": 8.061, "beta": 112.25}, "sites": [["Na", "4i", 0.1264, 0, 0.5506], ["Ni", "4i", 0.3029, 0, -0.0039], ["Np", "2a", 0, 0, 0], ["Te", "4i", 0.2121, 0, 0.2081], ["Te", "4i", 0.4703, 0, 0.251]], "relaxed_in": "r²SCAN+rVV10", "starting_structure": "a calculated one from the Alexandria database"}, "values": {"filled_shells": {"Ni 3d": {"electrons_per_atom": 8.8, "centre_eV": -1.87, "lower_mark_eV": -3.5, "upper_mark_eV": -0.6}, "Np 6d": {"electrons_per_atom": 2.4, "centre_eV": null, "lower_mark_eV": null, "upper_mark_eV": -0.9}, "Np 5f": {"electrons_per_atom": 4.2, "centre_eV": -0.84, "lower_mark_eV": -1.9, "upper_mark_eV": -0.5}, "Te 5s": {"electrons_per_atom": 1.7, "centre_eV": -11.25, "lower_mark_eV": -11.9, "upper_mark_eV": -8.9}, "Te 5p": {"electrons_per_atom": 4.6, "centre_eV": -2.89, "lower_mark_eV": -4.6, "upper_mark_eV": -0.9}}, "states_at_the_fermi_level_per_eV_per_atom": 0.45, "mean_states_per_eV_per_atom_in_ranges_from_the_fermi_level": {"−1.5 to 0 eV": 1.13, "−0.3 to 0 eV": 0.58, "0 to 0.3 eV": 0.37, "0 to 1.5 eV": 0.43}, "shares_at_the_fermi_level_percent": {"Ni 3d": 56, "Te 5p": 25, "Np 5f": 9, "Np 6d": 5, "Te 5s": 1, "the rest": 5}, "states_at_the_fermi_level_per_eV_per_atom_of_its_element": {"Ni 3d": 1.12, "Np 6d": 0.22, "Np 5f": 0.37, "Te 5s": 0.007, "Te 5p": 0.25}}, "ground_state": {"method": "r²SCAN+rVV10", "program": "our DFT code", "energy_above_hull_meV_per_atom": 110, "magnetic_order": "ferrimagnetic", "kind_of_order_is_decided_in_this_method": false}, "notes_on_the_results": {"notes": ["Part of Np 6d lies far down, among the s bands, which pull its lower mark down to −10.8 eV, and can pull its centre too, which comes out at −3.55 eV, so neither is given as a value.", "Within 1.5 eV of the Fermi level the density of states, per eV and atom and averaged over about 0.1 eV, is highest (1.79) at −0.70 eV. It stays above half of that from −2.28 to −0.53 eV, which reaches beyond those 1.5 eV. Within 1.5 eV of the Fermi level it is lowest (0.100) at +0.95 eV.", "The remaining notes are on the crystal's structure and ground state.", "The magnetic order is undecided, since the lowest states are too close to rank with confidence."]}, "run_times": {"this_property": ["Our DFT code, r²SCAN+rVV10 single point with density of states, 2 runs (9 atoms, 2,601-point k-mesh for the density of states, spin-polarised): 2.7 min (405 k-points) and 11 min (1,372 k-points) on 16 vCPUs."]}}